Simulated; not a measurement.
{"formula": "Y5P4Se", "space_group": "Immm", "property": "orbital make-up of the electronic states", "method": {"name": "r²SCAN, with Löwdin's projections of the states", "program": "our DFT code", "known_error": "In our tests on 61 crystals, our DFT code and VASP agreed within 0.05 eV on a centre and 1 point on a share nine times in ten, but another choice of orbitals often changes a share by 10 to 60% of itself, and typically moves a centre by 0.1 eV, or by 0.3 for an early metal's d and 0.7 for a metal's p."}, "notes": ["Our DFT code projects the states on free atoms' orbitals, made orthogonal by Löwdin's method, and our own script averages over energy, so counts and shares are approximate.", "A shell's centre is the mean energy of the middle 80% of its filled states, over all its element's atoms, and its marks are the means around their 10% and 90% points. Its count includes its share of the bonds, so a formally empty shell has one too.", "Energies are from the Fermi level, and states are counted down to −17 eV. A shell may have gaps between its marks, so its centre is a mean and needn't be a level. Weight in a distant band can pull a mark far out, and the centre too.", "Densities of states are of both spins, and are converged to about 5%, except beside narrow peaks and in dips. Those at the Fermi level are averaged over about 0.1 eV, so beside a steep edge they take in its tail.", "The rest of the states lies in shells that aren't named, such as most elements' outer s, or in no orbital, as between the atoms. Most metals' empty p shells aren't projected on, so their neighbours' counts and shares take in part of that weight.", "The d shell of Y is wide enough to take in part of the neighbours' states, so its weight in the filled states and at the Fermi level can be too high.", "These states are calculated without spin–orbit coupling, which would split Se 4p."], "structure": {"cell": {"a": 4.024, "b": 5.688, "c": 20.175}, "sites": [["Y", "2a", 0, 0, 0], ["Y", "4i", 0, 0, 0.1994], ["Y", "4i", 0, 0, 0.3928], ["P", "4j", 0.5, 0, 0.0989], ["P", "4j", 0.5, 0, 0.2991], ["Se", "2d", 0.5, 0, 0.5]], "relaxed_in": "r²SCAN", "starting_structure": "a calculated one from the Alexandria database"}, "values": {"filled_shells": {"Y 4d": {"electrons_per_atom": 2.0, "centre_eV": null, "lower_mark_eV": null, "upper_mark_eV": -1.4}, "P 3p": {"electrons_per_atom": 4.0, "centre_eV": -2.94, "lower_mark_eV": -4.2, "upper_mark_eV": -2.0}, "Se 4p": {"electrons_per_atom": 4.7, "centre_eV": -4.65, "lower_mark_eV": -5.4, "upper_mark_eV": -3.1}}, "states_at_the_fermi_level_per_eV_per_atom": 0.18, "mean_states_per_eV_per_atom_in_ranges_from_the_fermi_level": {"−1.5 to 0 eV": 0.091, "−0.3 to 0 eV": 0.16, "0 to 0.3 eV": 0.2, "0 to 1.5 eV": 0.35}, "shares_at_the_fermi_level_percent": {"Y 4d": 81, "P 3p": 12, "Se 4p": 2, "the rest": 5}, "states_at_the_fermi_level_per_eV_per_atom_of_its_element": {"Y 4d": 0.28, "P 3p": 0.055, "Se 4p": 0.037}}, "ground_state": {"method": "r²SCAN", "program": "our DFT code", "energy_above_hull_meV_per_atom": 4, "magnetic_order": "none"}, "notes_on_the_results": {"notes": ["Part of Y 4d lies far down, among the s bands, which pull its lower mark down to −9.4 eV, and can pull its centre too, which comes out at −3.65 eV, so neither is given as a value.", "Within 1.5 eV of the Fermi level the density of states, per eV and atom and averaged over about 0.1 eV, is highest (0.59) at the upper end of that range. Within 1.5 eV of the Fermi level it is lowest (0.032) at −1.00 eV."]}, "run_times": {"this_property": ["Our DFT code, r²SCAN single point with density of states (10 atoms, 9×9×9 k-mesh, 17×17×17 k-mesh for the density of states): 60 s on 16 vCPUs (AMD EPYC)."]}}